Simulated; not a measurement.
{"step": "HCO* → CH* + O*", "face": "W(110)", "about": "Part of a network of reactions for the thermal atomic layer deposition of W on itself. The slab was cut from the crystal at rev-vdW-DF2's lattice (a = 3.172 Å), and is 6.7 Å thick, with its lowest 50% of atoms held. In rev-vdW-DF2's tests of this slab with Cl, CO and an adatom, a finer k-mesh than the energies' moved an energy of adsorption by up to 0.04 eV (2.1%), a wider cell (where the site was the same) by 0.010 eV (0.5%), and more held layers by 0.02 eV (0.8%), where the percentages are of those energies' mean size.", "method": "Plane-wave PAW DFT in our DFT code. rev-vdW-DF2 made the structures and vibrations, from starts that learned potentials proposed, and r²SCAN+rVV10, optB88-vdW and RPBE are single points on those structures. optB88-vdW is close kin to rev-vdW-DF2, so their agreement shows little, and RPBE has no dispersion, so it binds large fragments too weakly. A star marks what is adsorbed. Each fragment is alone in its cell on a clean face, where a film that grows is crowded and rough. Energies are electronic, with no zero-point energy unless they say so. The slab is W64, with its lowest 32 atoms held, in a cell of 1.14 nm² by 22.5 Å, with a dipole correction. Its k-mesh is 3×3 for structures and 3×3 for energies, which are extrapolated from a Gaussian smearing of 0.2 eV. Each energy had a search for lower electronic states. rev-vdW-DF2's also tested for a magnet, and the other methods have spin only where it found one. Wavenumbers are with the slab held still, so by the reduced mass the stretch of a bond to one of its atoms is too low, by up to about half where that atom is much the lighter. Reactants and products are each at their lowest found, and apart, from runs that aren't among those timed here. Atoms count as bonded within 1.22 times the sum of their covalent radii plus 0.1 Å, and hollows of different stacking aren't told apart.", "search": "The learned potential PET-MAD began 18 scans and 40 guesses with the bonds half made, and refined the lowest, which it also tried at 24 other places. Another learned potential climbed from 32 copies of the lowest tops. DFT tried 3 of the lowest paths, and a lower one may exist. Moves between sites and conformers are taken to be faster than the step. One calculator jumped between all these structures, which is the likely cause of any warning on its trajectory's energy.", "known_errors": ["Against 15 barriers of small molecules on Ru, Rh, Ir and NiAl, derived from measurements (three are those of functionals that match molecular beams, one of them RPBE), the mean absolute error was 0.41 eV (46% of the mean size) in rev-vdW-DF2, 0.50 (55%) in r²SCAN+rVV10, 0.35 (39%) in optB88-vdW and 0.16 (18%) in RPBE. On average rev-vdW-DF2 put the 7 from the gas 0.56 eV (77%) too low, the 5 splittings on the surface 0.29 eV (31%) too low and the 3 recombinations 0.28 eV (22%) too high. In rev-vdW-DF2, 29 differences between them of over 0.2 eV (0.87 on average) were 58% off, and 86% had the right sign. So rev-vdW-DF2 missed our pass mark (0.2 eV and 25%, with differences under 50% off and 85% right in sign). RPBE met it. Trends between faces are barely tested. No measured case had a halogen, a precursor or a large ligand, or was on Mo or a silicide.", "A random 162 steps were searched again on PET-MAD alone, about three times as hard and from another seed. In rev-vdW-DF2 its top was over 0.1 eV lower (about 14% of a typical barrier) in 24, and that much higher in 11. Only 10 of the lower ones were converged saddles that lead to the products, and those were at most 0.5 eV lower.", "As a test of the program alone, VASP made r²SCAN+rVV10 single points on the same structures for 1099 steps of smaller fragments without spin. Its barriers differed from our DFT code's by a mean 0.004 eV (0.6% of their mean size), and by at most 0.03."], "outcome": "The top is a saddle that was converged on DFT's forces, with a negative curvature along its mode. DFT relaxations from its two sides gave the structures before and after it. Those could stop at 0.05 eV/Å, so either may be a shelf and no true minimum.", "top_above_the_reactants_eV": {"rev-vdW-DF2": 0.18, "r²SCAN+rVV10": 0.19, "optB88-vdW": 0.15, "RPBE": 0.18, "range": "0.04 eV, 23% of their mean size (0.04 eV without RPBE)"}, "reaction_energy_eV": {"rev-vdW-DF2": -1.98, "r²SCAN+rVV10": -2.2, "optB88-vdW": -1.98, "RPBE": -1.97, "range": "0.23 eV, 11% of their mean size (0.22 eV without RPBE)", "signs": "agree"}, "rates": {"about": "By transition-state theory, at kT/h over the highest in free energy of the top and the two sides, with no tunnelling, diffusion or count of equivalent paths. Where two fragments meet, a constant is per site, and is to be multiplied by both coverages. The adsorbate's atoms vibrate harmonically on a rigid slab, with imaginary modes and those under 50 cm⁻¹ raised to that, which understates the entropy of what is loosely bound.", "°C": [200, 300, 400], "forward": {"rev-vdW-DF2_zero_point_change_to_the_top_eV": -0.05, "rev-vdW-DF2_prefactor_over_the_top_at_300_°C_per_s": "1.0e+13", "log10_rate_constant_per_s": {"rev-vdW-DF2": [11.6, 11.9, 12.1], "r²SCAN+rVV10": [11.4, 11.7, 12.0], "optB88-vdW": [11.8, 12.1, 12.3], "RPBE": [11.5, 11.8, 12.1], "range": [0.4, 0.4, 0.3], "range_without_RPBE": [0.4, 0.4, 0.3]}}, "backward": {"rev-vdW-DF2_zero_point_change_to_the_top_eV": -0.01, "rev-vdW-DF2_prefactor_over_the_top_at_300_°C_per_s": "9.2e+12", "log10_rate_constant_per_s": {"rev-vdW-DF2": [-9.9, -5.9, -3.1], "r²SCAN+rVV10": [-12.5, -8.0, -4.9], "optB88-vdW": [-9.7, -5.7, -2.9], "RPBE": [-9.9, -5.9, -3.0], "range": [2.8, 2.3, 2.0], "range_without_RPBE": [2.8, 2.3, 2.0]}}}, "in_rev-vdW-DF2": {"apart": {"HCO*": "C to 3 W; O to 2 W", "CH*": "C to 4 W", "O*": "O to 3 W"}, "along_the_path": {"before": {"eV_against_the_top_on_the_structures_mesh": -0.18, "parting_C1–O3_Å": 1.47, "bonded": "C to 3 W; O to 2 W"}, "top": {"eV_against_the_top_on_the_structures_mesh": 0.0, "parting_C1–O3_Å": 1.81, "bonded": "C to 3 W; O to 2 W"}, "after": {"eV_against_the_top_on_the_structures_mesh": -1.71, "parting_C1–O3_Å": 2.83, "bonded": "C to 3 W; O to 3 W"}}, "at_the_top": {"bonds_to_the_slab_Å": {"C1–W(s)": [2.1, 2.15, 2.52], "O3–W(s)": [1.99, 2.09]}, "own_bonds_Å": {"C1–H2": 1.1}, "bader_charge_e": -1.49, "bader_charges_e": {"C1": -0.64, "H2": 0.1, "O3": -0.95}, "work_function_eV": {"clean": 5.02, "with_it": 4.94}, "d_band_centre_of_the_bonded_atoms_when_clean_eV": 0.0, "largest_move_of_a_slab_atom_Å": 0.11, "wavenumbers_cm-1": "449i 146 333 395 529 560 660 959 3044", "structure_Å": "C1 0.00 0.00 1.49; H2 -0.13 0.07 2.58; O3 0.73 -1.66 1.51; W(s) 1.33 0.71 0.03; W(s) -0.62 -2.01 0.09; W(s) -1.49 0.56 0.06; W(s) 2.20 -1.99 0.07"}}, "run_times": ["a search for a fragment's poses with the learned potential PET-MAD (67 atoms): 93 s on 16 vCPUs (AMD EPYC).", "a search for a step's saddles with the learned potential PET-MAD (67 atoms): 211 s on 16 vCPUs (AMD EPYC).", "rev-vdW-DF2 search for a saddle and its ends in our DFT code, with the learned potential PET-MAD choosing the steps (67 atoms): 1,242 s on 16 vCPUs (AMD EPYC).", "rev-vdW-DF2 relaxation of a slab in our DFT code (64 atoms): 78 s on 16 vCPUs (Intel Xeon).", "rev-vdW-DF2 single point on a slab in our DFT code, with a search for lower electronic states, 3 runs (64 to 67 atoms): 35 to 1,161 s each on 16 vCPUs (AMD EPYC, Intel Xeon).", "r²SCAN+rVV10 single point on a slab in our DFT code, with a search for lower electronic states, 2 runs (64 to 67 atoms): 120 to 196 s each on 16 vCPUs (AMD EPYC, Intel Xeon).", "optB88-vdW single point on a slab in our DFT code, with a search for lower electronic states, 2 runs (64 to 67 atoms): 73 to 75 s each on 16 vCPUs (AMD EPYC, Intel Xeon).", "RPBE single point on a slab in our DFT code, with a search for lower electronic states, 2 runs (64 to 67 atoms): 36 to 43 s each on 16 vCPUs (AMD EPYC).", "searches for saddles and their ends with a learned potential, and not DFT (67 atoms): 5 s on one shared H100.", "rev-vdW-DF2 force constants of an adsorbate by finite differences in our DFT code (67 atoms): 927 s on 16 vCPUs (Intel Xeon)."]}